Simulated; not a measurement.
{"film": "amorphous In–W oxide (In:W = 5:1)", "defect": "an oxygen vacancy", "series": "Oxygen vacancies in amorphous In–W oxide (In:W = 5:1), from site to site", "method": "Plane-wave PAW DFT in our DFT code, at the one k-point (¼, ¼, ¼) and at the film's own fixed lattice. r²SCAN found the structures, with the middle of a smooth cutoff at 330 eV in the searches and then at 540 eV. HSE06, DD-PBE0 and HISS are single points at those structures, at 510 eV. DD-PBE0 has 1/ε∞ = 0.258 of exact exchange, by the film's calculated ε∞, and HISS is a double range-separated hybrid. An even number of electrons was relaxed without spin, and then tested for a lower magnetic state in r²SCAN, but in the hybrids' single points only at saddles with a narrow gap, and where W has about a fifth or more of r²SCAN's highest filled level. \"HSE06, relaxed\" is no single point, but has each structure converged again in HSE06. At each charge DFT relaxed starting structures about the site, and for a full shell that stayed there a learned potential proposed more. The lowest form at the site was taken, which needn't be the lowest in the cell. Where hops were searched, it then settled, step by step, into any lower minimum that it reaches with its electrons kept, either over less than 0.2 eV or, if that minimum is no hop away, by a way no higher than its lowest hop. Values are for the settled form unless they say otherwise. No search was made for single electrons on one or two W ions, which r²SCAN may not hold. A vacancy lies at that O site of the perfect film which is left over when all O are matched to those by the least movement, so it can move while trapped electrons stay on some of the same metals. An ionised one often settles at another site, and its main level then includes that move. Annealing, which wasn't done, would let an ionised one find lower sites and the glass close up further about it, and so raise its levels. Where no other start held two electrons, some moved metals or an O by 1 to 3 Å to make room for them, and how fast such a form arises is unknown. A formation energy has the Fermi level at the conduction edge, counts O from ½O₂ and H from ½H₂ at rest, and has Kumagai and Oba's correction for a charge's images. A level (q/q′) is the Fermi level at which those charges tie. Levels are counted from the same method's conduction edge in the perfect cell, with its atoms at rest, so a negative one is in the gap and a positive one in the band. That edge is at Γ, from a 2×2×2 mesh. Electrons that spread over more than a quarter of the atoms are the band's, and give no value. Atoms' shares and charges, lengths and harmonic wavenumbers are r²SCAN's. A free energy adds the ideal gas and three modes for each atom that comes or goes, and no other change in the film's vibrations or edges. To see whether the glass itself had relaxed, each full shell's form was undone, with any missing O put back in the best of up to 25 holes. A form one hop away wasn't, and may include such a gain. It's the end of one of the lowest few hops, and others may end lower. A metal counts as bonded to O and to H within 2.65 and 2.45 Å for In and 2.55 and 2.25 Å for W. A bond to O is broken or made if it passes that by 0.15 Å on both sides. Coordinates are in Å from the O, the vacant site, the H or the middle of two H.", "film's_making": "The film is modelled by 6 cubic and periodic cells of 165 atoms, with no surface and no hydrogen of their own. They're fully oxidised (In at +3, W at +6), so no cation dopes them, and they have no carriers. A learned potential cooled each from a melt, at 30 K/ps from 1,900 to 700 K, at no pressure. Its cations began mixed at random, and cells so small can't show whether they would separate. r²SCAN relaxed the cells to zero pressure, though a cube keeps a shear stress, mostly of 1 to 2 GPa, and aged them: it put a vacancy (neutral, and +2) or a proton at each O, or a hydride beside each metal atom, relaxed, undid that and relaxed again, and kept forms that were over 0.04 eV lower with no O–O or metal–metal bond. A wider search can still find lower ones. A sputtered or ALD film isn't made so, and its structure may differ.", "known_errors": "A random sample of defects was repeated, across some tens of amorphous oxides of In or Sn with various other cations. At the same structures, 34 r²SCAN levels differed in VASP by 0.03 eV, and 70 formation energies by 0.05 (root mean squares; 2 and 4% of the gap). From each method's conduction edge, 136 levels lay on average 0.53 eV higher in r²SCAN than in the RPA with G₀W₀'s edge, and 0.38 higher in HSE06 (20 and 14% of G₀W₀'s gap). DD-PBE0's and HISS's differed from the RPA's by 2 and 4% of it (root mean squares), though their gaps are 19 and 23% wider. None of those was a one-electron level, or that of a hydroxyl's own search. The following tests are of the same methods in amorphous In–Ga–Zn oxides, and not in this film. At 34 sites r²SCAN's search was repeated with twice the effort and another seed. Of their 60 forms, 49 kept their energy within 0.05 eV. Seven came out lower, by up to 0.4 eV (about 30% of r²SCAN's gap), and four higher, by up to 0.75. Forms in five compositions were relaxed again in cells eight times as large, in r²SCAN at the lower cutoff and with no new search. Some bare vacancies then gave their electrons to the band, and fell by 0.4 to 1.5 eV (30% of r²SCAN's gap or more), so the small cell can hold forms that a film wouldn't. They were all three neutral ones whose filled level lay within 0.3 eV of the conduction edge, three of 13 from there to 0.7, and seven of nine at +1 within 0.6, but none of 13 deeper forms. With electrons kept at the defect, 39 levels moved by 0.05 eV (root mean square; 4% of that gap), and 81 formation energies by 0.06, but 20 others, in which more than five atoms move over 0.5 Å, by 0.18 (15%). Where the ionised vacancy barely stays at its site, how far it settles depends on the search. ", "lab_check": "Nothing that this method gives for defects in this film has been checked against measurements. Against six measured amorphous oxides with Sn or Mg, HSE06's gaps were on average 31% too narrow, and HISS's and DD-PBE0's 12 and 15% off (root mean squares). What follows is of the same method in oxides of In, Ga and Zn alone. We found no measured thermodynamic level or formation energy of this defect in an amorphous film, so those and their trends with composition are unchecked. In crystalline ZnO, each method makes the vacancy deep, with no stable +1 charge, as is observed. Its filled level's depth there was 32% (1.0 eV) less than its absorption peak's energy in HSE06, which misses our bar of 0.8 eV, and 9 to 11% less in DD-PBE0 and HISS. With no bar set, 53 neutral vacancies' filled levels in amorphous InGaZnO₄ were compared with the mean optical depths of states in two sorts of transistor, which were put down to vacancies only by comparison with DFT. On average HSE06's were 17 and 31% too shallow, DD-PBE0's 36 and 13% too deep, and HISS's within 15%. HSE06's gap of amorphous InGaZnO₄ is 21% under measured ones, and DD-PBE0's and HISS's are 8 to 9% over.", "cell": {"atoms": "In50 W10 O105", "side_Å": 13.16, "film's_density_g/cm³": 6.73}, "site": "cell 4, site 162 (In3), an O that was chosen at random, apart from its cell's others", "that_O_in_the_perfect_film": {"its_metals_(and_how_many_O_each_has)": "In at 2.00 Å (5 O), In at 2.07 Å (5 O), In at 2.11 Å (6 O)", "Bader_charge_e": -1.25, "electron's_potential_energy_over_the_mean_at_O_eV": 0.61, "atoms_within_3.5_Å_xyz": "O 0.00 0.00 0.00; In 1.79 -0.18 -0.88; In 0.25 -0.51 1.99; In -2.06 0.08 -0.47; O -1.88 -0.84 1.54; O 2.45 -0.25 1.22; O -1.33 1.23 -2.12; O -2.13 -1.93 -1.14; O 1.03 0.13 -3.10; O 0.66 1.30 2.93; O 2.10 -2.21 -1.31"}, "cell's_gap_eV": {"r²SCAN": 1.85, "HSE06": 2.85, "DD-PBE0": 3.64, "HISS": 3.75, "HSE06, relaxed": 2.94}, "calculated_static_permittivity_in_the_correction": 15.1, "charges": [{"charge": "+2", "starting_structures": "26", "film's_change": {"furthest_move": "O by 1.20 Å", "move_over_0.5_Å": "7 O and 1 W", "bonds_broken": "2 In–O", "bonds_made": "2 In–O and 1 W–O"}, "atoms_within_3.5_Å_xyz": "In 1.57 -0.07 -0.89; O -0.43 0.56 -1.68; O -1.61 -0.61 1.30; In -2.29 0.09 -0.65; In 0.23 -0.47 2.33; O 2.12 -0.27 1.14; O -2.06 -1.90 -1.17; O 1.91 -2.04 -1.41; O 0.76 1.38 3.02", "formation_energy_eV": {"r²SCAN": 3.68, "HSE06": 3.91, "DD-PBE0": 4.65, "HISS": 5.01, "HSE06, relaxed": 3.99}, "of_which_the_images'_correction_in_r²SCAN_eV": 0.39, "a_lower_form_one_hop_away": {"hop": "the vacancy moves", "barrier_in_r²SCAN_eV": 0.81, "formation_energy_eV": {"r²SCAN": 3.14, "HSE06": 3.31, "DD-PBE0": 4.04, "HISS": 4.27}}}, {"charge": "+1", "starting_structures": "4", "trapped_electrons": {"of_the_highest_filled_level": "In with 4 O has 23% (and gains 0.36 e), In with 4 O has 13% (and gains 0.23 e)", "closest_of_those_metals": "In–In at 3.12 Å, against 3.27 in the perfect film"}, "film's_change": {"furthest_move": "O by 0.99 Å", "move_over_0.5_Å": "6 O and 1 W", "bonds_broken": "2 In–O", "bonds_made": "1 In–O and 1 W–O"}, "trapped_electrons'_Kohn–Sham_level_eV": {"r²SCAN": -0.98, "HSE06": -1.46, "DD-PBE0": -2.18, "HISS": -1.91, "HSE06, relaxed": -1.57}, "formation_energy_eV": {"r²SCAN": 3.25, "HSE06": 3.28, "DD-PBE0": 3.67, "HISS": 4.07, "HSE06, relaxed": 3.34}, "of_which_the_images'_correction_in_r²SCAN_eV": 0.1}, {"charge": "0", "starting_structures": "27", "trapped_electrons": {"of_the_highest_filled_level": "In with 3 O has 22% (and gains 0.62 e), In with 4 O has 16% (and gains 0.46 e)", "closest_of_those_metals": "In–In at 2.79 Å, against 3.27 in the perfect film"}, "film's_change": {"furthest_move": "O by 1.10 Å", "move_over_0.5_Å": "6 O", "bonds_broken": "2 In–O", "bonds_made": "1 W–O"}, "atoms_within_3.5_Å_xyz": "In 1.58 -0.12 -0.63; In 0.39 -0.45 1.88; O -0.77 0.82 -1.93; O -1.77 -0.63 1.34; In -2.26 0.09 -0.62; O 2.68 0.01 1.31; O -2.04 -1.90 -1.15; O 1.99 -2.07 -1.36; O 0.67 1.35 2.90", "trapped_electrons'_Kohn–Sham_level_eV": {"r²SCAN": -0.98, "HSE06": -1.51, "DD-PBE0": -2.24, "HISS": -1.94, "HSE06, relaxed": -1.68}, "formation_energy_eV": {"r²SCAN": 2.59, "HSE06": 2.28, "DD-PBE0": 2.31, "HISS": 2.63, "HSE06, relaxed": 2.29}}], "level_(+2/0)_from_the_conduction_edge_eV": {"r²SCAN": -0.54, "HSE06": -0.82, "DD-PBE0": -1.17, "HISS": -1.19, "HSE06, relaxed": -0.85}, "that_level_with_the_lower_forms_one_hop_away_eV": {"r²SCAN": -0.27, "HSE06": -0.52, "DD-PBE0": -0.87, "HISS": -0.82}, "stable_charge_at_the_conduction_edge,_before_any_hop": {"r²SCAN": "0", "HSE06": "0", "DD-PBE0": "0", "HISS": "0", "HSE06, relaxed": "0"}, "those_methods_agree_on_it": true, "levels_with_every_charge_at_the_chosen_site_eV": {"(+2/+1)": {"r²SCAN": -0.42, "HSE06": -0.63, "DD-PBE0": -0.98, "HISS": -0.95, "HSE06, relaxed": -0.65}, "(+1/0)": {"r²SCAN": -0.66, "HSE06": -1.0, "DD-PBE0": -1.36, "HISS": -1.44, "HSE06, relaxed": -1.04}}, "correlation_energy_U_there,_the_second_electron's_level_less_the_first's_eV": {"r²SCAN": -0.24, "HSE06": -0.37, "DD-PBE0": -0.38, "HISS": -0.49, "HSE06, relaxed": -0.39}, "note_on_the_runs": "A run of rough relaxations has up to four, with the time of all and the steps of the longest.", "run_times": ["rough r²SCAN relaxations of a search, in our DFT code, 33 runs (164 to 165 atoms): 79 to 1,455 s each on 4 vCPUs (AMD EPYC, Intel Xeon).", "relaxations with a learned potential, and not DFT, 2 runs (164 atoms): 6 to 8 s each on one shared H100.", "r²SCAN relaxation and single point, in our DFT code, 5 runs (164 to 165 atoms): 264 to 1,022 s each on 8 vCPUs (AMD EPYC, Intel Xeon).", "single points in HSE06, DD-PBE0, HISS, with the search for lower states, in our DFT code, 4 runs (164 to 165 atoms): 42 to 154 s each on one H100.", "HSE06 relaxation and single point, in our DFT code, 4 runs (164 to 165 atoms): 23 to 69 s each on one H100.", "the molecule O₂ in each method, in our DFT code (2 atoms): 322 s on 8 vCPUs (Intel Xeon).", "r²SCAN force constants by finite differences, in our DFT code (165 atoms): 258 s on 8 vCPUs (AMD EPYC).", "single points in r²SCAN, HSE06, DD-PBE0, HISS, with the search for lower states, in our DFT code (165 atoms): 135 s on one H100.", "single points in HSE06, with the search for lower states, in our DFT code (165 atoms): 40 s on one H100."]}